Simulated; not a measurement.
{"subject": "Segregation of O to the coincidence interface of Ir(111) with N-terminated WC-type TaN(0001)", "series": ["Guests at the coincidence interface of Ir(111) with N-terminated WC-type TaN(0001), in which the guest changes", "O at the interfaces of Ir (fcc), in which the other material or the faces that meet changes"], "method": "Plane-wave PAW r²SCAN, at a cutoff of 570 eV, with no spin–orbit coupling, zero-point energy or entropy. The periodic cell has 184 sites and one guest for every 1.02 nm² of the interface, 10.9 Å from its images. Its size is fixed, and its second interface, whose atoms are held, is 12.8 Å away across the Ir. The learned potential PET-MAD proposed forms at the interface from 106 starts. r²SCAN relaxed 8 of those forms, mostly the likeliest to be lowest. The perfect crystal, in a cell of 108 sites, was searched likewise. The starts had the guest both on sites and in holes, and an atom that it replaces goes to the perfect crystal. One of the forms at the interface came instead from our search for this guest's hops. A guest beside a vacancy wasn't tried, and a large one may lie lower there. Nor was it tried on the sites of the TaN or inside that, where it may lie lower. Relaxations ran to 0.015 eV/Å, looser than the program's default, on 4 k-points with a Gaussian smearing of 0.25 eV. Each energy is a single point on 25 k-points, at a smearing of 0.15 eV, with a search for lower electronic states, extrapolated to no smearing. In those the program solves a few k-points and interpolates to the rest, which isn't its default, and the search's trials take a coarser mesh. The other cells' meshes are about as dense. The other methods are such single points on r²SCAN's lowest structures, scaled to their own volume of Ir: PBEsol (510 eV, lengths × 0.9959) and RPBE (510 eV, lengths × 1.011). Neighbours are an element's atoms up to 1.25 times as far as its nearest. A segregation energy is a form's energy less that of the guest's lowest form in the perfect crystal, so a negative one means that the interface binds it. Whether the guest would dissolve or precipitate isn't tested.", "known_errors": "In our tests on 6 cases at interfaces, twice the area moved the lowest segregation energy by 0.04 eV on average (8% of the mean size, and at most 0.11 eV), and the change in the work of separation by 0.07 eV on average (8% of the mean size, and at most 0.18 eV). Harder searches on other potentials found a form over 0.05 eV lower, in the bulk or at the interface, in none of 20 random cases, and on the faces in 4 of 20. None of those tests had a compound wire or SiO2. ", "lab_check": "Too few measurements could be compared to pass or fail our segregation energies at interfaces. Against the only one, a loosely measured enthalpy at Al's interface with Al₂O₃, r²SCAN bound the guest too weakly, by 57% of the measured size.", "clean_interface": {"method": "r²SCAN", "surface_cells_of_wire_and_partner": [16, 13], "angle_between_their_shortest_lattice_vectors_deg": 13.9, "wire_strain_percent": 0, "partner_principal_strains_percent": [2.7, 2.7], "wire_thickness_A": 12.8, "partner_thickness_A": 10.0, "wire_atoms_in_a_full_layer": 16, "wire_atoms_added_at_the_interface": -3, "wires_outer_layers": [{"atoms": 13, "spacing_from_the_partners_first_layer_A": 1.84}], "pairs_across_the_interface": {"Ir-N": {"shortest_A": 1.97, "within_2.54_A": {"pairs_per_nm2": 12.7, "mean_A": 1.99}}, "Ir-Ta": {"shortest_A": 3.02, "within_3.73_A": {"pairs_per_nm2": 28.3, "mean_A": 3.42}}}, "work_of_separation_J_m2": 2.95, "parted_face": "The faces keep the interface's own arrangement or number of atoms, so they aren't both perfect.", "work_of_adhesion_against_a_perfect_face_J_m2": 2.29, "work_of_parting_one_layer_within_the_wire_J_m2": 4.73, "found_by": "learned potentials' searches over translations and the number of the wire's atoms, with the lowest forms relaxed in r²SCAN. The orientation and termination were chosen, and the interface was kept sharp."}, "in_the_perfect_crystal": [{"form": "in place of Ir", "r²SCAN": {"site_without_the_guest": {"neighbours": "12 Ir at a mean 2.72 Å", "Voronoi_volume_A3": 14.2}, "guest_off_that_site_A": 1.2, "guest_to_neighbours_A": {"Ir": [1.98, 1.98, 1.98]}, "guest_Voronoi_volume_A3": 13.6, "largest_move_of_the_host_A": 0.14, "guest_Bader_charge_e": -0.85}}, {"form": "interstitial", "r²SCAN": {"nearest_site_of_the_clean_cell_A": 1.66, "guest_to_neighbours_A": {"Ir": [1.94, 1.94, 1.94, 1.94]}, "guest_Voronoi_volume_A3": 10.7, "largest_move_of_the_host_A": 0.28, "guest_Bader_charge_e": -0.95, "above_the_lowest_eV": 0.3}}], "at_the_interface": [{"form": "near a site of Ir, whose atom it has pushed into a hole, 0.8 Å from the plane", "such_places_per_nm2": 0.98, "r²SCAN": {"site_without_the_guest": {"neighbours": "1 N at a mean 2.02 Å and 6 Ir at a mean 2.71 Å", "Voronoi_volume_A3": 15.9}, "guest_to_the_pushed_atom_A": 2.71, "guest_off_that_site_A": 1.21, "guest_to_neighbours_A": {"Ta": [1.86], "Ir": [2.0], "N": [2.38, 2.59]}, "guest_Voronoi_volume_A3": 15.0, "largest_move_of_the_host_but_for_the_pushed_atom_A": 1.11, "guest_Bader_charge_e": -0.97, "segregation_energy_eV": -2.27}}, {"form": "interstitial, 1.3 Å from the plane", "such_places_per_nm2": 0.98, "r²SCAN": {"nearest_site_of_the_clean_cell_A": 1.65, "guest_to_neighbours_A": {"Ir": [1.96, 1.97, 2.01], "N": [2.44, 3.0]}, "guest_Voronoi_volume_A3": 14.0, "largest_move_of_the_host_A": 0.35, "guest_Bader_charge_e": -0.85, "segregation_energy_eV": -2.21}}, {"form": "interstitial, 1.3 Å from the plane", "such_places_per_nm2": 0.98, "r²SCAN": {"nearest_site_of_the_clean_cell_A": 1.8, "guest_to_neighbours_A": {"Ir": [1.91, 1.92], "N": [2.42]}, "guest_Voronoi_volume_A3": 15.5, "largest_move_of_the_host_A": 0.29, "guest_Bader_charge_e": -0.82, "segregation_energy_eV": -2.2}}, {"form": "interstitial, 1.3 Å from the plane", "such_places_per_nm2": 0.98, "r²SCAN": {"nearest_site_of_the_clean_cell_A": 1.58, "guest_to_neighbours_A": {"Ir": [1.95, 1.96, 1.99], "N": [2.43]}, "guest_Voronoi_volume_A3": 13.5, "largest_move_of_the_host_A": 0.41, "guest_Bader_charge_e": -0.86, "segregation_energy_eV": -2.04}}, {"form": "interstitial, 1.2 Å from the plane", "such_places_per_nm2": 0.98, "r²SCAN": {"nearest_site_of_the_clean_cell_A": 1.89, "guest_to_neighbours_A": {"Ir": [2.0, 2.01, 2.03], "N": [2.54, 2.88]}, "guest_Voronoi_volume_A3": 13.2, "largest_move_of_the_host_A": 0.15, "guest_Bader_charge_e": -0.85, "segregation_energy_eV": -1.99}}, {"form": "interstitial, 1.2 Å from the plane", "such_places_per_nm2": 0.98, "r²SCAN": {"nearest_site_of_the_clean_cell_A": 1.83, "guest_to_neighbours_A": {"Ir": [1.97, 2.02, 2.04], "N": [2.55, 2.73]}, "guest_Voronoi_volume_A3": 12.7, "largest_move_of_the_host_A": 0.16, "guest_Bader_charge_e": -0.85, "segregation_energy_eV": -1.79}}], "lowest_form": {"segregation_energy_eV": {"r²SCAN": -2.27, "RPBE": -2.29}, "agreement": "The methods agree on the sign. In r²SCAN and RPBE the interface binds the guest. They span 0.02 eV, or 1% of the largest."}, "cohesion": {"method": "The cell is parted between its two materials by 13 Å of vacuum, with a dipole correction, and relaxed. The change in the work of separation is the guest's energy on the faces less that in its lowest form at the interface (Rice and Wang's measure), so a positive one strengthens it and a negative one embrittles it. This is ideal brittle parting, with no plasticity, and it matters only as far as the guest gathers there. r²SCAN relaxed 8 forms on the faces, all but two from the potential. The two materials stay joined at the cell's second interface.", "lab_check": "This sort missed its lab check, of the sign of a guest's effect on adhesion. With the guest in the lowest form that counted on either face, r²SCAN (in some cases r²SCAN+rVV10) had the right sign in 12 of 13 cases where it lowers a measured adhesion, and in 6 of 11 where it raises one (3 of 11 before we found values on oxides' faces unsound, and stopped counting them). With the guest kept on the wire's face those were 9 of 13 and 9 of 11. Most of the measurements are loose, and a bare face can be far more reactive than a real one.", "doubts": ["Some of these results are doubtful; see the notes after them."], "with_the_guest_on_the_face_of_the_wire": {"form": "added, 1.3 Å beyond the outermost plane of the face of Ir", "r²SCAN": {"guest_to_neighbours_A": {"Ir": [1.89, 1.89]}, "largest_move_of_the_host_A": 0.18, "guest_Bader_charge_e": -0.79, "change_in_work_function_eV": 0.13, "segregation_energy_eV": -4.59}, "change_in_work_of_separation_eV_per_guest": {"r²SCAN": -2.31, "RPBE": -2.33}, "at_this_coverage": {"r²SCAN": {"J_m2": -0.36, "percent_of_the_clean_work": -12.2}}, "agreement": "The methods agree on the sign. In r²SCAN and RPBE it lowers the work of this parting, which isn't the easiest. They span 0.02 eV, or 1% of the largest."}, "with_the_guest_on_the_face_of_the_other_material": {"form": "added, on an atom of Ta that has come out through the N layer of the face of TaN", "r²SCAN": {"guest_to_neighbours_A": {"Ta": [1.72]}, "largest_move_of_the_host_A": 0.17, "guest_Bader_charge_e": -0.94, "change_in_work_function_eV": 1.42, "segregation_energy_eV": -5.52}, "change_in_work_of_separation_eV_per_guest": {"r²SCAN": -3.24, "RPBE": -3.41}, "at_this_coverage": {"r²SCAN": {"J_m2": -0.51, "percent_of_the_clean_work": -17.2}}, "agreement": "The methods agree on the sign. In r²SCAN and RPBE it lowers the work of separation of the interface. They span 0.17 eV, or 5% of the largest."}, "notes_on_the_results": {"doubts": ["Relaxed again without the guest, the host of the form on the TaN ends in another form, 0.55 eV below the clean parted cell in r²SCAN. The guest's energies there count from that host, whose final single point has forces of up to 0.56 eV/Å. If it takes that form only once the guest has gone, they're too high by as much.", "In r²SCAN, on the faces, the cell without the guest is magnetic, which may be an artefact.", "So its faces are metastable, and the value of a guest that disturbs them is unsure by up to about 0.5 eV."]}}, "structure": {"about": "The lowest form at the interface, relaxed in r²SCAN, in Å, from the guest outwards. The interface is normal to z.", "cell": [[10.875, 0.0, 0.0], [-5.437, 9.418, 0.0], [-0.442, 0.39, 22.833]], "atoms": "O 0.00 0.00 0.00; Ta 0.57 -0.22 1.75; Ir -0.02 -1.99 -0.23; N 0.09 1.73 1.63; N -0.63 -1.79 1.76; Ir 0.24 1.23 -2.33; Ir 0.28 2.69 -0.17; Ir -1.18 -1.11 -2.37; Ir 1.56 -1.11 -2.33; N 2.41 -0.98 1.64; N -2.78 0.55 1.71; Ir 2.85 -1.80 -0.16; Ir -2.75 -2.00 -0.08; Ir -2.44 1.27 -2.26; Ta -1.52 1.75 2.88; Ir -3.67 0.56 -0.08; Ir -2.39 2.97 -0.13; Ta -2.29 -1.16 2.86; Ir 2.96 1.18 -2.28; Ir 2.99 2.62 -0.14; N 3.03 2.05 1.77; Ta 1.39 2.55 2.93; Ir 0.20 -3.49 -2.34; N -2.04 3.42 1.79; Ir -1.07 3.63 -2.27; Ir 1.53 -4.17 -0.13; N 1.41 -3.83 1.83; Ta -0.26 -3.31 3.00; Ir -1.18 -4.33 -0.14; Ir 4.50 0.32 -0.12; Ir 1.63 3.54 -2.28; Ta 3.50 0.29 2.87; Ir 0.23 -0.31 -4.52; N -3.58 -2.30 1.71; N 0.14 1.36 4.38; Ir -3.85 -1.09 -2.26; Ta 2.72 -2.59 2.89; N 1.02 4.29 1.78; N -0.76 -1.76 4.45; Ir -2.52 -3.47 -2.28; Ir 4.32 -1.12 -2.28; Ir -1.12 2.05 -4.50; N -1.42 -4.51 1.84; N 2.37 -0.97 4.39; Ir 2.96 -3.43 -2.29; Ir -2.49 -0.30 -4.51; N -2.76 0.49 4.36; Ir 1.60 2.04 -4.50; Ir -1.13 -2.68 -4.53; Ta -4.45 1.00 2.87; Ir 2.95 -0.32 -4.51; N 5.16 -0.19 1.71; Ir 1.60 -2.67 -4.51; Ta -0.70 4.66 2.90; N 4.39 -3.10 1.71; Ta 0.57 -0.47 5.65; N 3.07 1.96 4.39; Ir -3.81 3.62 -2.30; Ir -5.17 1.23 -2.28; Ir -5.13 2.80 -0.15; N -1.95 3.42 4.39; N -4.91 2.75 1.82; Ir 4.33 -4.03 -0.09; N 1.42 -3.83 4.41; Ta -3.61 3.91 2.95; N 0.98 4.16 4.39; N -3.61 -2.39 4.37; Ta -1.51 1.71 5.75; Ir -3.83 2.05 -4.51; Ir 0.25 4.41 -4.49; Ta -2.35 -1.21 5.76; Ta 1.40 2.43 5.78; Ir -3.84 -2.65 -4.49; N -1.53 -4.57 4.43; Ta 5.61 -1.88 2.87; Ta -0.27 -3.37 5.81; Ta 3.50 0.25 5.75; Ir -2.47 4.40 -4.51; N 5.19 -0.21 4.35; Ir 4.33 -2.66 -4.50; Ir -1.13 0.51 -6.72; Ta 2.67 -2.63 5.77; Ir -5.19 -0.31 -4.50; N 4.35 -3.11 4.36; Ir 1.61 0.48 -6.72; Ir 0.24 -1.85 -6.74; Ir 5.69 -3.44 -2.28; N -4.87 2.68 4.40; N 0.16 1.19 7.15; Ir 0.25 2.86 -6.72; Ta -4.44 0.98 5.75; N -0.68 -1.69 7.16; Ir -2.48 -1.85 -6.74; Ta -0.69 4.62 5.78; N 2.21 -0.95 7.13; Ir 2.97 -1.88 -6.74; N -2.77 0.48 7.14; Ir -2.47 2.85 -6.72; Ir -3.84 0.50 -6.74; Ir -6.56 3.55 -2.30; Ta -3.61 3.88 5.79; Ta -6.56 3.18 2.94; Ir 2.96 2.84 -6.72; Ir -1.12 -4.21 -6.72; Ir 4.32 0.47 -6.73; N 3.07 1.94 7.18; Ir 1.60 -4.21 -6.72; N -1.92 3.39 7.16; Ir -5.19 4.38 -4.53; Ir -6.55 2.03 -4.52; Ta 5.60 -1.92 5.75; N 1.42 -3.86 7.19; Ir 7.00 -4.44 -0.05; N 0.98 4.11 7.21; N -3.62 -2.43 7.16; Ta 0.56 -0.53 8.64; N 5.16 -0.23 7.13; Ta -1.51 1.64 8.62; N 4.33 -3.12 7.16; Ir -5.20 2.83 -6.72; Ir 5.69 -1.87 -6.73; Ta -2.38 -1.26 8.62; Ir 0.23 1.32 -8.94; N -4.86 2.66 7.16; Ir 4.34 -4.22 -6.74; Ir -1.11 -1.00 -8.93; Ta 1.40 2.41 8.68; Ir 1.61 -1.04 -8.92; Ta 7.71 -4.01 2.92; Ta -6.54 3.15 5.80; Ta 3.48 0.26 8.62; Ta -0.24 -3.42 8.68; Ir -2.49 1.32 -8.95; Ta 2.64 -2.65 8.63; Ir 2.96 1.25 -8.95; Ir 0.24 -3.41 -8.90; Ta -4.44 0.95 8.59; Ir -1.13 3.66 -8.97; Ir 1.62 3.65 -8.93; Ir -3.82 -1.05 -8.96; Ta -0.70 4.60 8.66; Ir -2.44 -3.39 -8.94; N 0.11 1.10 9.81; N -0.80 -1.79 9.80; Ir 2.98 -3.44 -8.91; Ir 4.34 -1.10 -8.95; N 2.24 -0.89 9.80; Ta -3.58 3.85 8.63; Ir -7.91 4.39 -4.51; N -2.81 0.41 9.73; Ir -3.88 3.64 -8.93; Ta 5.56 -1.93 8.60; Ir -5.22 1.27 -8.95; Ta 7.67 -4.10 5.80; N 3.13 1.97 9.79; N -1.90 3.27 9.77; Ir 7.04 -4.21 -6.73; N 1.54 -3.92 9.84; N -3.71 -2.41 9.76; N 0.91 4.14 9.87; N 5.18 -0.18 9.73; N 4.30 -3.02 9.79; N -6.95 4.82 7.22; N -4.75 2.60 9.76; Ir 5.72 -3.44 -8.96; Ir 0.28 -0.12 -11.19; Ta -6.51 3.15 8.67; Ir 1.60 2.11 -11.06; Ir -2.46 -0.19 -11.12; Ir 1.62 -2.61 -10.98; Ir -1.00 -2.48 -11.10; Ir -1.20 2.23 -11.18; Ir 2.98 -0.42 -11.17; Ir -6.56 3.63 -8.94; Ir -3.94 2.11 -11.11; Ir -3.71 -2.62 -11.13; Ir 0.37 4.42 -11.24; Ir 4.24 1.99 -11.19; Ir -2.64 4.49 -11.12; Ir 4.41 -2.76 -11.13; Ta 7.67 -4.13 8.67; Ir 5.69 -0.33 -11.12; N -6.91 4.82 9.90; Ir -5.30 4.48 -11.14; Ir -7.86 4.44 -11.10"}, "notes_on_the_results": {"doubts": ["In PBEsol, at the interface, there's no value. Another form or spin state lies over 0.05 eV below r²SCAN's lowest there, in that method."]}, "run_times": ["relaxations with the learned potential PET-MAD, which propose the guest's sites, 4 runs (108 to 184 atoms): 132 to 647 s each on 16 vCPUs (AMD EPYC, Intel Xeon).", "r²SCAN relaxation, 3 runs (108 to 109 atoms): 135 to 281 s each on 8 vCPUs (AMD EPYC).", "r²SCAN single point, with a search for lower electronic states, in the DFT code, 2 runs (108 to 184 atoms): 302 to 2,408 s each on 16 vCPUs (AMD EPYC).", "r²SCAN single point, with a search for lower electronic states, in the DFT code, 7 runs (108 to 185 atoms): 45 to 321 s each on one H200.", "r²SCAN single point, with a search for lower electronic states, in the DFT code, 6 runs (109 to 185 atoms): 46 to 476 s each on one H100.", "PBEsol stresses of the perfect crystal, for its lattice, in the DFT code (1 atoms): 5 s on 16 vCPUs (AMD EPYC).", "PBEsol single point, with a search for lower electronic states, in the DFT code, 4 runs (108 to 184 atoms): 22 to 51 s each on one H200.", "RPBE stresses of the perfect crystal, for its lattice, in the DFT code (1 atoms): 5 s on 16 vCPUs (AMD EPYC).", "RPBE single point, with a search for lower electronic states, in the DFT code, 3 runs (108 to 184 atoms): 25 to 57 s each on one H200.", "RPBE single point, with a search for lower electronic states, in the DFT code, 6 runs (108 to 185 atoms): 30 to 82 s each on one H100.", "r²SCAN relaxation, 9 runs (183 to 185 atoms): 415 to 1,984 s each on 16 vCPUs (AMD EPYC, Intel Xeon).", "r²SCAN relaxation, 15 runs (184 to 185 atoms): 19 to 59 s each on one H100.", "PBEsol single point, with a search for lower electronic states, in the DFT code, 5 runs (184 to 185 atoms): 37 to 75 s each on one H100.", "r²SCAN relaxation, 2 runs (184 to 185 atoms): 23 to 28 s each on one H200."]}